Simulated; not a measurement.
{"formula": "SrZnBe2F8", "space_group": "C2/m", "property": "spin–orbit splittings at the band edges", "method": {"name": "r²SCAN with spin–orbit coupling", "program": "dft", "known_error": "In our tests on 11 semiconductors with no atom heavier than tellurium, r²SCAN's split-off energies were typically 5% under the measured ones (in Carrier and Wei, arXiv:cond-mat/0403409), while its gaps are usually too narrow, and its spin splittings have had only one test against measurement (Sakano et al., arXiv:1205.3005)."}, "notes": ["The bands, and so the gap, were made self-consistent with spin–orbit coupling, with no atom moved.", "The crystal has an inversion, which with time reversal keeps every level twofold, so no band's spins are split.", "Coordinates of k are in the reciprocal axes of the conventional cell.", "The remaining notes are on the crystal's structure and ground state.", "The gap of a halide in r²SCAN is typically 25 to 35% too narrow, by our tests."], "structure": {"cell": {"a": 7.822, "b": 5.291, "c": 7.295, "beta": 94.27}, "sites": [["Sr", "2a", 0, 0, 0], ["Zn", "2c", 0, 0, 0.5], ["Be", "4i", 0.3748, 0, 0.721], ["F", "4i", 0.2461, 0, 0.5546], ["F", "4i", 0.3018, 0, 0.9133], ["F", "8j", 0.0131, 0.2561, 0.2857]], "relaxed_in": "r²SCAN", "starting_structure": "a calculated one from the Alexandria database"}, "values": {"r²SCAN_gap_without_the_coupling_eV": 6.72, "r²SCAN_gap_with_the_coupling_eV": 6.72, "valence_top_at": "near k = (0.67, 0.39, 0.25)", "conduction_bottom_at": "Γ", "valence_spin_splitting_meV": 0, "valence_spin_splitting_coefficient_α_eV_Å": 0, "conduction_spin_splitting_meV": 0, "conduction_spin_splitting_coefficient_α_eV_Å": 0}, "ground_state": {"method": "r²SCAN", "program": "dft", "energy_above_hull_meV_per_atom": 38, "magnetic_order": "none"}, "notes_on_the_results": {"notes": ["Without the coupling, neither edge is a threefold level that lies clear of the other bands, so no split-off energy is given."]}, "run_times": {"this_property": ["r²SCAN+SOC single point with band energies (12 atoms, 64 k-points, with a search for the band edges over many further k-points): 17 s on 16 vCPUs (AMD EPYC)."]}}